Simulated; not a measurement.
{"series": "Ti in place of Si at the dislocations of 4H-SiC", "what_changes": "the dislocation", "about": "These values are gathered from the members' own records, and the series may have further members that aren't given here. A pair of members is compared in the methods that have both. The methods disagree on it if two put it in opposite orders, each by more than any stated margin, and it's otherwise too close to tell if one is within that margin. Signs are counted likewise. A percentage is null where the mean size is within the margin. Agreement between methods doesn't show that they're right.", "quantities": [{"quantity": "the binding energy at the best place found, with the Fermi level at mid-gap unless a note says otherwise, in eV (positive for attraction)", "methods_and_checks": ["Plane-wave PAW DFT, on periodic arrays of dislocations 1 to 4 nm apart. r²SCAN relaxed the structures, and the other methods are single points. This kind of calculation missed its small check against measurements. In Si, r²SCAN binds neutral O 44% and neutral B 90% more strongly than measured, and neutral Au 53% more weakly, though measurements average over sites. A weaker check of sites, mostly against images of nitride alloys, passed with 9 of 10: in eight cases in GaN, AlN and diamond (four from one experiment) r²SCAN puts the solute on the observed side of the core, as its size alone would, and in GaN it picks the dislocation that gathers more Al, but not the one that gathers more Mg. Binding energies in other hosts, and the charge levels, are unchecked."], "members": [{"member": "basal 30° Shockley partial (C core)", "r²SCAN": 0.64, "HSE06": 0.64, "dielectric-dependent r²SCAN hybrid": 0.65}, {"member": "basal 30° Shockley partial (Si core)", "r²SCAN": 0.63, "HSE06": 0.63, "dielectric-dependent r²SCAN hybrid": 0.64}, {"member": "basal 90° Shockley partial (C core; double period)", "r²SCAN": 0.74, "HSE06": 0.75, "dielectric-dependent r²SCAN hybrid": 0.75}, {"member": "basal 90° Shockley partial (C core; single period)", "r²SCAN": 1.1, "HSE06": 1.11, "dielectric-dependent r²SCAN hybrid": 1.1}, {"member": "basal 90° Shockley partial (Si core; double period)", "r²SCAN": 0.88, "HSE06": 0.86, "dielectric-dependent r²SCAN hybrid": 0.89}, {"member": "basal 90° Shockley partial (Si core; single period)", "r²SCAN": 0.72, "HSE06": 0.71, "dielectric-dependent r²SCAN hybrid": 0.74}, {"member": "Frank partial of vacancy type (C core)", "r²SCAN": 1.79, "HSE06": 1.75, "dielectric-dependent r²SCAN hybrid": 1.79}, {"member": "Frank partial of vacancy type (Si core)", "note": "Its record lists doubts.", "r²SCAN": 1.12, "HSE06": 1.08, "dielectric-dependent r²SCAN hybrid": 1.08}, {"member": "threading edge (a-type) dislocation", "note": "In r²SCAN the clean cell would itself take up charge at that Fermi level, so the neutral line isn't the true reference there. Its record lists other doubts.", "r²SCAN": 2.56, "HSE06": 2.6, "dielectric-dependent r²SCAN hybrid": 2.56}], "agreement": {"margin": 0.03, "all methods": {"on_each_member's_sign": {"agree": 9, "disagree": 0}, "on_each_pair's_order": {"agree": 33, "disagree": 0, "too_close_to_tell": 3}}, "HSE06 against r²SCAN": {"on_each_member's_sign": {"agree": 9, "disagree": 0}, "on_each_pair's_order": {"agree": 33, "disagree": 0, "too_close_to_tell": 3}, "mean_difference": -0.00556, "mean_absolute_difference_as_percent_of_the_mean_size": 1.7, "mean_absolute_difference_in_changes_between_members_as_percent_of_their_mean_size": 4.4}, "dielectric-dependent r²SCAN hybrid against r²SCAN": {"on_each_member's_sign": {"agree": 9, "disagree": 0}, "on_each_pair's_order": {"agree": 33, "disagree": 0, "too_close_to_tell": 3}, "mean_difference": 0.00222, "mean_absolute_difference_as_percent_of_the_mean_size": 1.0, "mean_absolute_difference_in_changes_between_members_as_percent_of_their_mean_size": 2.4}}}]}